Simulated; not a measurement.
{"material": "amorphous Sm₀.₉Ga₀.₁O₁.₅ on GaN", "family": "amorphous insulators on GaN and silicon carbide", "design": {"channel": "GaN", "host": "Sm", "guest": "Ga", "share": 0.1, "nitrogen": 0}, "what": "one periodic stack of amorphous Sm₀.₉Ga₀.₁O₁.₅ and GaN(0001), with two interfaces", "formula": "Ga124Sm36H18N120O69", "method": "Quenched from the melt with the learned potential PET-MAD, and partly relaxed in r²SCAN (our DFT code) with the channel's inner planes held. The barriers use this stack's line-up, HSE06 edges for the channel, and dielectric-dependent PBE0 edges for the vibrating glass. The channel is two mirrored halves, whose backs are capped with hydrogen and face each other across a gap.", "check_against_measurements": {"summary": "Barriers for holes were compared with 18 photoemission values from three groups, mostly of simple oxides on GaN. A change of insulator within one group's values was 0.63 eV off, against 1.03 eV for predicting no change, but among the metal oxides alone it was hardly better than predicting no change. Barriers for electrons failed the same check (1.6 eV off, no better than no change), and oxynitrides, the interface's own dipole and the other properties are unchecked.", "properties": {"barrier for holes": {"bar": "missed, with an error in a change of 0.63 eV, where 0.5 was allowed and predicting no change gives 1.03", "least_change_taken_as_resolved": "0.65 eV"}}, "failed": {"barrier for electrons": "an error in a change of 1.63 eV, against a bar of 0.50 and 1.60 for predicting no change"}}, "known_limit": "Against 12 measured cases on GaN and SiC, ten of this method's conduction edges were within about 0.8 eV, as often high as low. MgO's was about 3 eV too low, and that of an oxide of Al and Ti 1.5 eV too high. So a change in the barrier for electrons between insulators was no better than predicting none. Where our DFT code holds a lanthanide's 4f shell in the core, it uses pslibrary's PAW files with an added f projector. That projector was set by agreement with VASP, so a repeat in VASP isn't wholly independent.", "caveats": ["The learned potential treated Sm as Y. DFT has Sm with its 4f shell in the core, so the edges leave out any 4f levels.", "By our own rule, a cell is partly crystallised if its cations' strongest Bragg peak is over half a perfect crystal's. Glassy ones have 0.15 to 0.4 of it, and some lie between.", "The hybrid's gaps of these glasses can miss those of real films by about 2 eV either way. Silica's is 9.9 eV against a measured 8.9 (Afanas'ev and Stesmans, 2000), and MgO's barriers on GaN are 2.3 eV for holes and 0.1 for electrons, against a measured 1.2 and 2.8 (Supardan and colleagues, 2019)."], "quench_ps": 13.8, "partly_crystallised": false, "strongest_bragg_peak_of_the_cations": 0.259, "barriers_ev": {"electrons": 1.847, "holes": 0.301}, "r2scan_gap_at_one_k_point_ev": 1.574, "largest_force_left_ev_angstrom": 0.238, "structure_from_learned_potential": {"lattice_angstrom": [[9.567, 5.524, 0.0], [-9.567, 5.524, 0.0], [0.0, 0.0, 45.895]], "sites_fractional": [["Ga", 0.0043, 0.4987, 0.6133], ["Ga", 0.1692, 0.8342, 0.6111], ["Ga", 0.0042, 0.0014, 0.6121], ["Ga", 0.1677, 0.3327, 0.6124], ["Ga", 0.3393, 0.6665, 0.6118], ["Ga", 0.3349, 0.1643, 0.6112], ["Ga", 0.5033, 0.4975, 0.6122], ["Ga", 0.6729, 0.8329, 0.6113], ["Ga", 0.5011, 0.9953, 0.6125], ["Ga", 0.668, 0.3325, 0.6115], ["Ga", 0.8363, 0.6681, 0.61], ["Ga", 0.8382, 0.1679, 0.612], ["N", 0.1706, 0.6667, 0.5985], ["N", 0.337, 0.9987, 0.5975], ["N", 0.1686, 0.1667, 0.598], ["N", 0.3359, 0.4987, 0.598], ["N", 0.5051, 0.8317, 0.5976], ["N", 0.5012, 0.3305, 0.5974], ["N", 0.6676, 0.6644, 0.5971], ["N", 0.8384, 0.0011, 0.5979], ["N", 0.6682, 0.1649, 0.5983], ["N", 0.837, 0.4995, 0.5982], ["N", 0.0035, 0.8355, 0.5971], ["N", 0.003, 0.3346, 0.5975], ["Ga", 0.167, 0.6663, 0.5554], ["Ga", 0.3342, 0.9999, 0.555], ["Ga", 0.1668, 0.1668, 0.5551], ["Ga", 0.3337, 0.4998, 0.5553], ["Ga", 0.5005, 0.8332, 0.555], ["Ga", 0.5002, 0.3331, 0.5549], ["Ga", 0.6662, 0.6662, 0.5547], ["Ga", 0.8342, 0.0003, 0.555], ["Ga", 0.6667, 0.1662, 0.5554], ["Ga", 0.8342, 0.4996, 0.5552], ["Ga", 0.0007, 0.8341, 0.5547], ["Ga", 0.0005, 0.3337, 0.5551], ["N", 0.0, 0.5, 0.5408], ["N", 0.1667, 0.8333, 0.5408], ["N", 0.0, 0.0, 0.5408], ["N", 0.1667, 0.3333, 0.5408], ["N", 0.3333, 0.6667, 0.5408], ["N", 0.3333, 0.1667, 0.5408], ["N", 0.5, 0.5, 0.5408], ["N", 0.6667, 0.8333, 0.5408], ["N", 0.5, 0.0, 0.5408], ["N", 0.6667, 0.3333, 0.5408], ["N", 0.8333, 0.6667, 0.5408], ["N", 0.8333, 0.1667, 0.5408], ["Ga", 0.0, 0.5, 0.4982], ["Ga", 0.1667, 0.8333, 0.4982], ["Ga", 0.0, 0.0, 0.4982], ["Ga", 0.1667, 0.3333, 0.4982], ["Ga", 0.3333, 0.6667, 0.4982], ["Ga", 0.3333, 0.1667, 0.4982], ["Ga", 0.5, 0.5, 0.4982], ["Ga", 0.6667, 0.8333, 0.4982], ["Ga", 0.5, 0.0, 0.4982], ["Ga", 0.6667, 0.3333, 0.4982], ["Ga", 0.8333, 0.6667, 0.4982], ["Ga", 0.8333, 0.1667, 0.4982], ["N", 0.1667, 0.6667, 0.4842], ["N", 0.3333, 1.0, 0.4842], ["N", 0.1667, 0.1667, 0.4842], ["N", 0.3333, 0.5, 0.4842], ["N", 0.5, 0.8333, 0.4842], ["N", 0.5, 0.3333, 0.4842], ["N", 0.6667, 0.6667, 0.4842], ["N", 0.8333, 1.0, 0.4842], ["N", 0.6667, 0.1667, 0.4842], ["N", 0.8333, 0.5, 0.4842], ["N", 0.0, 0.8333, 0.4842], ["N", 1.0, 0.3333, 0.4842], ["Ga", 0.1667, 0.6667, 0.4416], ["Ga", 0.3333, 1.0, 0.4416], ["Ga", 0.1667, 0.1667, 0.4416], ["Ga", 0.3333, 0.5, 0.4416], ["Ga", 0.5, 0.8333, 0.4416], ["Ga", 0.5, 0.3333, 0.4416], ["Ga", 0.6667, 0.6667, 0.4416], ["Ga", 0.8333, 1.0, 0.4416], ["Ga", 0.6667, 0.1667, 0.4416], ["Ga", 0.8333, 0.5, 0.4416], ["Ga", 0.0, 0.8333, 0.4416], ["Ga", 1.0, 0.3333, 0.4416], ["N", 0.0, 0.5, 0.4276], ["N", 0.1667, 0.8333, 0.4276], ["N", 0.0, 0.0, 0.4276], ["N", 0.1667, 0.3333, 0.4276], ["N", 0.3333, 0.6667, 0.4276], ["N", 0.3333, 0.1667, 0.4276], ["N", 0.5, 0.5, 0.4276], ["N", 0.6667, 0.8333, 0.4276], ["N", 0.5, 0.0, 0.4276], ["N", 0.6667, 0.3333, 0.4276], ["N", 0.8333, 0.6667, 0.4276], ["N", 0.8333, 0.1667, 0.4276], ["Ga", 0.0, 0.5, 0.385], ["Ga", 0.1667, 0.8333, 0.385], ["Ga", 0.0, 0.0, 0.385], ["Ga", 0.1667, 0.3333, 0.385], ["Ga", 0.3333, 0.6667, 0.385], ["Ga", 0.3333, 0.1667, 0.385], ["Ga", 0.5, 0.5, 0.385], ["Ga", 0.6667, 0.8333, 0.385], ["Ga", 0.5, 0.0, 0.385], ["Ga", 0.6667, 0.3333, 0.385], ["Ga", 0.8333, 0.6667, 0.385], ["Ga", 0.8333, 0.1667, 0.385], ["N", 0.1667, 0.6667, 0.371], ["N", 0.3333, 1.0, 0.371], ["N", 0.1667, 0.1667, 0.371], ["N", 0.3333, 0.5, 0.371], ["N", 0.5, 0.8333, 0.371], ["N", 0.5, 0.3333, 0.371], ["N", 0.6667, 0.6667, 0.371], ["N", 0.8333, 1.0, 0.371], ["N", 0.6667, 0.1667, 0.371], ["N", 0.8333, 0.5, 0.371], ["N", 0.0, 0.8333, 0.371], ["N", 1.0, 0.3333, 0.371], ["H", 0.3333, 1.0, 0.3488], ["H", 0.1667, 0.1667, 0.3488], ["H", 0.3333, 0.5, 0.3488], ["H", 0.5, 0.8333, 0.3488], ["H", 0.6667, 0.6667, 0.3488], ["H", 0.6667, 0.1667, 0.3488], ["H", 0.8333, 0.5, 0.3488], ["H", 0.0, 0.8333, 0.3488], ["H", 1.0, 0.3333, 0.3488], ["Ga", 0.9986, 0.4958, 0.9999], ["Ga", 0.1668, 0.8364, 0.9993], ["Ga", 0.9984, 0.9978, 0.0067], ["Ga", 0.1591, 0.3278, 0.9983], ["Ga", 0.3314, 0.6644, 0.0074], ["Ga", 0.3318, 0.1617, 0.9958], ["Ga", 0.4945, 0.4988, 0.0005], ["Ga", 0.667, 0.8307, 0.9975], ["Ga", 0.4994, 0.9971, 0.9979], ["Ga", 0.6649, 0.3307, 0.007], ["Ga", 0.8274, 0.6621, 0.9993], ["Ga", 0.8334, 0.1652, 0.9965], ["N", 0.1642, 0.667, 0.014], ["N", 0.3351, 0.0005, 0.0133], ["N", 0.1684, 0.1647, 0.0133], ["N", 0.3253, 0.4938, 0.0148], ["N", 0.5011, 0.8316, 0.0136], ["N", 0.4958, 0.3301, 0.0132], ["N", 0.6633, 0.6644, 0.014], ["N", 0.8308, 0.9988, 0.0135], ["N", 0.666, 0.1629, 0.0133], ["N", 0.8326, 0.4986, 0.0145], ["N", 0.9956, 0.8284, 0.0142], ["N", 0.9956, 0.329, 0.014], ["Ga", 0.165, 0.6668, 0.0572], ["Ga", 0.3341, 0.0008, 0.0557], ["Ga", 0.1689, 0.1681, 0.0566], ["Ga", 0.332, 0.4976, 0.0575], ["Ga", 0.5021, 0.835, 0.0568], ["Ga", 0.4977, 0.3324, 0.0568], ["Ga", 0.6665, 0.667, 0.0562], ["Ga", 0.8315, 0.0001, 0.0567], ["Ga", 0.667, 0.1645, 0.0566], ["Ga", 0.8346, 0.5013, 0.0573], ["Ga", 0.9995, 0.8315, 0.0572], ["Ga", 0.9993, 0.3322, 0.056], ["N", 0.0, 0.5, 0.0705], ["N", 0.1667, 0.8333, 0.0705], ["N", 0.0, 0.0, 0.0705], ["N", 0.1667, 0.3333, 0.0705], ["N", 0.3333, 0.6667, 0.0705], ["N", 0.3333, 0.1667, 0.0705], ["N", 0.5, 0.5, 0.0705], ["N", 0.6667, 0.8333, 0.0705], ["N", 0.5, 0.0, 0.0705], ["N", 0.6667, 0.3333, 0.0705], ["N", 0.8333, 0.6667, 0.0705], ["N", 0.8333, 0.1667, 0.0705], ["Ga", 0.0, 0.5, 0.1132], ["Ga", 0.1667, 0.8333, 0.1132], ["Ga", 0.0, 0.0, 0.1132], ["Ga", 0.1667, 0.3333, 0.1132], ["Ga", 0.3333, 0.6667, 0.1132], ["Ga", 0.3333, 0.1667, 0.1132], ["Ga", 0.5, 0.5, 0.1132], ["Ga", 0.6667, 0.8333, 0.1132], ["Ga", 0.5, 0.0, 0.1132], ["Ga", 0.6667, 0.3333, 0.1132], ["Ga", 0.8333, 0.6667, 0.1132], ["Ga", 0.8333, 0.1667, 0.1132], ["N", 0.1667, 0.6667, 0.1271], ["N", 0.3333, 1.0, 0.1271], ["N", 0.1667, 0.1667, 0.1271], ["N", 0.3333, 0.5, 0.1271], ["N", 0.5, 0.8333, 0.1271], ["N", 0.5, 0.3333, 0.1271], ["N", 0.6667, 0.6667, 0.1271], ["N", 0.8333, 1.0, 0.1271], ["N", 0.6667, 0.1667, 0.1271], ["N", 0.8333, 0.5, 0.1271], ["N", 0.0, 0.8333, 0.1271], ["N", 1.0, 0.3333, 0.1271], ["Ga", 0.1667, 0.6667, 0.1698], ["Ga", 0.3333, 1.0, 0.1698], ["Ga", 0.1667, 0.1667, 0.1698], ["Ga", 0.3333, 0.5, 0.1698], ["Ga", 0.5, 0.8333, 0.1698], ["Ga", 0.5, 0.3333, 0.1698], ["Ga", 0.6667, 0.6667, 0.1698], ["Ga", 0.8333, 1.0, 0.1698], ["Ga", 0.6667, 0.1667, 0.1698], ["Ga", 0.8333, 0.5, 0.1698], ["Ga", 0.0, 0.8333, 0.1698], ["Ga", 1.0, 0.3333, 0.1698], ["N", 0.0, 0.5, 0.1837], ["N", 0.1667, 0.8333, 0.1837], ["N", 0.0, 0.0, 0.1837], ["N", 0.1667, 0.3333, 0.1837], ["N", 0.3333, 0.6667, 0.1837], ["N", 0.3333, 0.1667, 0.1837], ["N", 0.5, 0.5, 0.1837], ["N", 0.6667, 0.8333, 0.1837], ["N", 0.5, 0.0, 0.1837], ["N", 0.6667, 0.3333, 0.1837], ["N", 0.8333, 0.6667, 0.1837], ["N", 0.8333, 0.1667, 0.1837], ["Ga", 0.0, 0.5, 0.2264], ["Ga", 0.1667, 0.8333, 0.2264], ["Ga", 0.0, 0.0, 0.2264], ["Ga", 0.1667, 0.3333, 0.2264], ["Ga", 0.3333, 0.6667, 0.2264], ["Ga", 0.3333, 0.1667, 0.2264], ["Ga", 0.5, 0.5, 0.2264], ["Ga", 0.6667, 0.8333, 0.2264], ["Ga", 0.5, 0.0, 0.2264], ["Ga", 0.6667, 0.3333, 0.2264], ["Ga", 0.8333, 0.6667, 0.2264], ["Ga", 0.8333, 0.1667, 0.2264], ["N", 0.1667, 0.6667, 0.2403], ["N", 0.3333, 1.0, 0.2403], ["N", 0.1667, 0.1667, 0.2403], ["N", 0.3333, 0.5, 0.2403], ["N", 0.5, 0.8333, 0.2403], ["N", 0.5, 0.3333, 0.2403], ["N", 0.6667, 0.6667, 0.2403], ["N", 0.8333, 1.0, 0.2403], ["N", 0.6667, 0.1667, 0.2403], ["N", 0.8333, 0.5, 0.2403], ["N", 0.0, 0.8333, 0.2403], ["N", 1.0, 0.3333, 0.2403], ["H", 0.3333, 1.0, 0.2625], ["H", 0.1667, 0.1667, 0.2625], ["H", 0.3333, 0.5, 0.2625], ["H", 0.5, 0.8333, 0.2625], ["H", 0.6667, 0.6667, 0.2625], ["H", 0.6667, 0.1667, 0.2625], ["H", 0.8333, 0.5, 0.2625], ["H", 0.0, 0.8333, 0.2625], ["H", 1.0, 0.3333, 0.2625], ["Sm", 0.1903, 0.6907, 0.6785], ["O", 0.3518, 0.1373, 0.7676], ["O", 0.5048, 0.986, 0.9587], ["O", 0.1594, 0.5323, 0.7733], ["O", 0.9345, 0.4908, 0.9005], ["O", 0.4695, 0.5011, 0.9619], ["O", 0.1944, 0.8305, 0.767], ["Sm", 0.0327, 0.3123, 0.7915], ["Sm", 0.0027, 0.292, 0.6847], ["Sm", 0.7798, 0.0692, 0.7478], ["Sm", 0.4274, 0.009, 0.8613], ["O", 0.2016, 0.92, 0.8653], ["Sm", 0.0055, 0.502, 0.7395], ["O", 0.2175, 0.463, 0.9078], ["O", 0.1627, 0.3339, 0.6524], ["O", 0.9925, 0.9562, 0.8281], ["O", 0.01, 0.9895, 0.6545], ["Sm", 0.1818, 0.1715, 0.7386], ["O", 0.6958, 0.4484, 0.8514], ["Sm", 0.1982, 0.4015, 0.8612], ["Sm", 0.4166, 0.3656, 0.7942], ["O", 0.0408, 0.9741, 0.768], ["O", 0.8467, 0.8024, 0.7076], ["O", 0.5063, 0.6506, 0.7088], ["Sm", 0.0158, 0.8077, 0.7372], ["O", 0.8175, 0.6453, 0.9599], ["O", 0.4981, 0.5504, 0.7661], ["Ga", 0.8998, 0.9469, 0.7934], ["O", 0.5081, 0.9784, 0.6524], ["O", 0.1434, 0.3111, 0.9594], ["O", 0.677, 0.8319, 0.9583], ["O", 0.4847, 0.929, 0.9], ["O", 0.6653, 0.3344, 0.6525], ["O", 0.1705, 0.8438, 0.6519], ["O", 0.3691, 0.9378, 0.8154], ["O", 0.3262, 0.3282, 0.7083], ["O", 0.588, 0.747, 0.9006], ["Sm", 0.6875, 0.9855, 0.9233], ["Sm", 0.5507, 0.1475, 0.8018], ["Sm", 0.0579, 0.9945, 0.8745], ["O", 0.8561, 0.6003, 0.7578], ["O", 0.1879, 0.9907, 0.7095], ["Sm", 0.6415, 0.6372, 0.934], ["O", 0.7414, 0.8429, 0.7691], ["Ga", 0.8458, 0.8323, 0.6684], ["O", 0.0176, 0.6539, 0.7069], ["O", 0.358, 0.7969, 0.7138], ["O", 0.4989, 0.1855, 0.8924], ["O", 0.3354, 0.1638, 0.956], ["Sm", 0.2069, 0.9966, 0.8021], ["Sm", 0.5396, 0.8306, 0.6816], ["O", 0.4409, 0.7458, 0.7851], ["Sm", 0.9927, 0.3451, 0.9294], ["Sm", 0.7982, 0.5489, 0.807], ["O", 0.66, 0.464, 0.7098], ["Sm", 0.7329, 0.3154, 0.8811], ["O", 0.2491, 0.6399, 0.8549], ["O", 0.6563, 0.8671, 0.8332], ["O", 0.2066, 0.754, 0.9112], ["O", 0.1593, 0.8502, 0.9604], ["Sm", 0.3821, 0.9857, 0.7365], ["O", 0.5119, 0.462, 0.9049], ["O", 0.8458, 0.9671, 0.8813], ["Ga", 0.6001, 0.7515, 0.7988], ["O", 0.8415, 0.3444, 0.7059], ["Sm", 0.667, 0.1557, 0.6756], ["O", 0.8198, 0.1895, 0.8981], ["Sm", 0.3389, 0.4877, 0.6775], ["O", 0.3218, 0.1472, 0.6517], ["O", 0.0106, 0.5067, 0.654], ["O", 0.8468, 0.178, 0.6519], ["Sm", 0.999, 0.6686, 0.9338], ["O", 0.3921, 0.1828, 0.8279], ["Sm", 0.3584, 0.6945, 0.8971], ["O", 0.2186, 0.2209, 0.8857], ["O", 0.8617, 0.3176, 0.7657], ["O", 0.3512, 0.6696, 0.6529], ["O", 0.6825, 0.0103, 0.706], ["O", 0.5904, 0.0881, 0.7596], ["Sm", 0.8363, 0.5189, 0.6771], ["O", 0.9998, 0.501, 0.9607], ["Sm", 0.6696, 0.638, 0.7344], ["Sm", 0.4776, 0.3071, 0.6812], ["O", 0.6216, 0.3605, 0.7861], ["O", 0.6539, 0.1522, 0.8438], ["O", 0.9267, 0.7596, 0.8915], ["O", 0.3779, 0.4381, 0.8368], ["O", 0.0053, 0.2976, 0.8386], ["Sm", 0.3574, 0.6185, 0.745], ["O", 0.9936, 0.1855, 0.7279], ["O", 0.6968, 0.8354, 0.6516], ["O", 0.8433, 0.6821, 0.6502], ["O", 0.0215, 0.6532, 0.822], ["O", 0.8297, 0.1607, 0.9573], ["Sm", 0.4637, 0.338, 0.8651], ["O", 0.1704, 0.5007, 0.7081], ["O", 0.6899, 0.6609, 0.8164], ["O", 0.4949, 0.4765, 0.6518], ["Ga", 0.1742, 0.9965, 0.6689], ["Sm", 0.3497, 0.9835, 0.931], ["Sm", 0.2433, 0.7142, 0.8045], ["O", 0.2019, 0.2775, 0.7805], ["Sm", 0.6762, 0.3177, 0.7416], ["O", 0.521, 0.17, 0.7086], ["Sm", 0.8116, 0.0867, 0.8464], ["Sm", 0.72, 0.7529, 0.8632], ["O", 0.8636, 0.0927, 0.796], ["Sm", 0.0637, 0.6827, 0.8682], ["Sm", 0.3158, 0.3343, 0.9301]]}, "structure_after_r2scan": {"lattice_angstrom": [[9.567, 5.524, 0.0], [-9.567, 5.524, 0.0], [0.0, 0.0, 45.895]], "sites_fractional": [["Ga", 0.999, 0.4987, 0.6127], ["Ga", 0.1637, 0.8367, 0.6092], ["Ga", 0.9983, 0.0024, 0.6107], ["Ga", 0.1588, 0.3289, 0.6119], ["Ga", 0.3341, 0.6684, 0.61], ["Ga", 0.3303, 0.1651, 0.6099], ["Ga", 0.4982, 0.4988, 0.6114], ["Ga", 0.6672, 0.8337, 0.6091], ["Ga", 0.4948, 0.9938, 0.6105], ["Ga", 0.6611, 0.3331, 0.6104], ["Ga", 0.8317, 0.6701, 0.6088], ["Ga", 0.832, 0.1699, 0.6112], ["N", 0.165, 0.6681, 0.5977], ["N", 0.3325, 0.0, 0.5962], ["N", 0.1638, 0.1664, 0.597], ["N", 0.3286, 0.4973, 0.5978], ["N", 0.5003, 0.8317, 0.596], ["N", 0.4955, 0.3319, 0.5966], ["N", 0.6625, 0.6644, 0.5961], ["N", 0.834, 0.0037, 0.597], ["N", 0.6619, 0.1656, 0.5974], ["N", 0.8319, 0.5004, 0.5978], ["N", 0.9979, 0.837, 0.5958], ["N", 0.998, 0.3351, 0.5968], ["Ga", 0.1661, 0.6663, 0.5551], ["Ga", 0.3338, 0.0003, 0.5544], ["Ga", 0.1661, 0.1669, 0.5548], ["Ga", 0.3325, 0.4991, 0.5553], ["Ga", 0.5, 0.8332, 0.5542], ["Ga", 0.4995, 0.3333, 0.5546], ["Ga", 0.6655, 0.6658, 0.5543], ["Ga", 0.834, 0.0011, 0.5547], ["Ga", 0.6661, 0.1664, 0.5551], ["Ga", 0.8336, 0.4997, 0.5551], ["Ga", 0.9999, 0.8343, 0.5541], ["Ga", 0.0001, 0.3339, 0.5549], ["N", 0.0, 0.5, 0.5408], ["N", 0.1667, 0.8333, 0.5408], ["N", 0.0, 0.0, 0.5408], ["N", 0.1667, 0.3333, 0.5408], ["N", 0.3333, 0.6667, 0.5408], ["N", 0.3333, 0.1667, 0.5408], ["N", 0.5, 0.5, 0.5408], ["N", 0.6667, 0.8333, 0.5408], ["N", 0.5, 0.0, 0.5408], ["N", 0.6667, 0.3333, 0.5408], ["N", 0.8333, 0.6667, 0.5408], ["N", 0.8333, 0.1667, 0.5408], ["Ga", 0.0, 0.5, 0.4982], ["Ga", 0.1667, 0.8333, 0.4982], ["Ga", 0.0, 0.0, 0.4982], ["Ga", 0.1667, 0.3333, 0.4982], ["Ga", 0.3333, 0.6667, 0.4982], ["Ga", 0.3333, 0.1667, 0.4982], ["Ga", 0.5, 0.5, 0.4982], ["Ga", 0.6667, 0.8333, 0.4982], ["Ga", 0.5, 0.0, 0.4982], ["Ga", 0.6667, 0.3333, 0.4982], ["Ga", 0.8333, 0.6667, 0.4982], ["Ga", 0.8333, 0.1667, 0.4982], ["N", 0.1667, 0.6667, 0.4842], ["N", 0.3333, 1.0, 0.4842], ["N", 0.1667, 0.1667, 0.4842], ["N", 0.3333, 0.5, 0.4842], ["N", 0.5, 0.8333, 0.4842], ["N", 0.5, 0.3333, 0.4842], ["N", 0.6667, 0.6667, 0.4842], ["N", 0.8333, 1.0, 0.4842], ["N", 0.6667, 0.1667, 0.4842], ["N", 0.8333, 0.5, 0.4842], ["N", 0.0, 0.8333, 0.4842], ["N", 1.0, 0.3333, 0.4842], ["Ga", 0.1667, 0.6667, 0.4416], ["Ga", 0.3333, 1.0, 0.4416], ["Ga", 0.1667, 0.1667, 0.4416], ["Ga", 0.3333, 0.5, 0.4416], ["Ga", 0.5, 0.8333, 0.4416], ["Ga", 0.5, 0.3333, 0.4416], ["Ga", 0.6667, 0.6667, 0.4416], ["Ga", 0.8333, 1.0, 0.4416], ["Ga", 0.6667, 0.1667, 0.4416], ["Ga", 0.8333, 0.5, 0.4416], ["Ga", 0.0, 0.8333, 0.4416], ["Ga", 1.0, 0.3333, 0.4416], ["N", 0.0, 0.5, 0.4276], ["N", 0.1667, 0.8333, 0.4276], ["N", 0.0, 0.0, 0.4276], ["N", 0.1667, 0.3333, 0.4276], ["N", 0.3333, 0.6667, 0.4276], ["N", 0.3333, 0.1667, 0.4276], ["N", 0.5, 0.5, 0.4276], ["N", 0.6667, 0.8333, 0.4276], ["N", 0.5, 0.0, 0.4276], ["N", 0.6667, 0.3333, 0.4276], ["N", 0.8333, 0.6667, 0.4276], ["N", 0.8333, 0.1667, 0.4276], ["Ga", 0.0, 0.5, 0.385], ["Ga", 0.1667, 0.8333, 0.385], ["Ga", 0.0, 0.0, 0.385], ["Ga", 0.1667, 0.3333, 0.385], ["Ga", 0.3333, 0.6667, 0.385], ["Ga", 0.3333, 0.1667, 0.385], ["Ga", 0.5, 0.5, 0.385], ["Ga", 0.6667, 0.8333, 0.385], ["Ga", 0.5, 0.0, 0.385], ["Ga", 0.6667, 0.3333, 0.385], ["Ga", 0.8333, 0.6667, 0.385], ["Ga", 0.8333, 0.1667, 0.385], ["N", 0.1667, 0.6667, 0.371], ["N", 0.3333, 1.0, 0.371], ["N", 0.1667, 0.1667, 0.371], ["N", 0.3333, 0.5, 0.371], ["N", 0.5, 0.8333, 0.371], ["N", 0.5, 0.3333, 0.371], ["N", 0.6667, 0.6667, 0.371], ["N", 0.8333, 1.0, 0.371], ["N", 0.6667, 0.1667, 0.371], ["N", 0.8333, 0.5, 0.371], ["N", 0.0, 0.8333, 0.371], ["N", 1.0, 0.3333, 0.371], ["H", 0.3333, 1.0, 0.3488], ["H", 0.1667, 0.1667, 0.3488], ["H", 0.3333, 0.5, 0.3488], ["H", 0.5, 0.8333, 0.3488], ["H", 0.6667, 0.6667, 0.3488], ["H", 0.6667, 0.1667, 0.3488], ["H", 0.8333, 0.5, 0.3488], ["H", 0.0, 0.8333, 0.3488], ["H", 1.0, 0.3333, 0.3488], ["Ga", 0.0042, 0.5004, 0.0004], ["Ga", 0.1726, 0.8399, 0.0009], ["Ga", 0.0013, 0.0009, 0.0068], ["Ga", 0.1639, 0.3297, 0.9987], ["Ga", 0.3349, 0.6664, 0.007], ["Ga", 0.3361, 0.1657, 0.9988], ["Ga", 0.5016, 0.5051, 0.9995], ["Ga", 0.6716, 0.8326, 0.9972], ["Ga", 0.5061, 0.001, 0.9996], ["Ga", 0.6685, 0.3343, 0.0071], ["Ga", 0.8338, 0.6664, 0.0004], ["Ga", 0.8382, 0.1707, 0.9982], ["N", 0.1694, 0.6705, 0.0149], ["N", 0.3411, 0.0039, 0.0147], ["N", 0.1705, 0.1665, 0.0144], ["N", 0.3308, 0.497, 0.0145], ["N", 0.5051, 0.8325, 0.0139], ["N", 0.5013, 0.3365, 0.0139], ["N", 0.6686, 0.6679, 0.0144], ["N", 0.834, 0.0017, 0.0139], ["N", 0.6711, 0.1684, 0.0145], ["N", 0.837, 0.5008, 0.0148], ["N", 0.0013, 0.8335, 0.0149], ["N", 0.0024, 0.3342, 0.0145], ["Ga", 0.1659, 0.6672, 0.0573], ["Ga", 0.3348, 0.0011, 0.0563], ["Ga", 0.1686, 0.1681, 0.0569], ["Ga", 0.3325, 0.4979, 0.057], ["Ga", 0.5024, 0.8346, 0.0567], ["Ga", 0.4987, 0.3338, 0.0568], ["Ga", 0.6667, 0.6673, 0.0562], ["Ga", 0.8318, 0.0002, 0.0566], ["Ga", 0.6674, 0.1655, 0.057], ["Ga", 0.8351, 0.5013, 0.0573], ["Ga", 0.9999, 0.8323, 0.0573], ["Ga", 0.0002, 0.333, 0.0562], ["N", 0.0, 0.5, 0.0705], ["N", 0.1667, 0.8333, 0.0705], ["N", 0.0, 0.0, 0.0705], ["N", 0.1667, 0.3333, 0.0705], ["N", 0.3333, 0.6667, 0.0705], ["N", 0.3333, 0.1667, 0.0705], ["N", 0.5, 0.5, 0.0705], ["N", 0.6667, 0.8333, 0.0705], ["N", 0.5, 0.0, 0.0705], ["N", 0.6667, 0.3333, 0.0705], ["N", 0.8333, 0.6667, 0.0705], ["N", 0.8333, 0.1667, 0.0705], ["Ga", 0.0, 0.5, 0.1132], ["Ga", 0.1667, 0.8333, 0.1132], ["Ga", 0.0, 0.0, 0.1132], ["Ga", 0.1667, 0.3333, 0.1132], ["Ga", 0.3333, 0.6667, 0.1132], ["Ga", 0.3333, 0.1667, 0.1132], ["Ga", 0.5, 0.5, 0.1132], ["Ga", 0.6667, 0.8333, 0.1132], ["Ga", 0.5, 0.0, 0.1132], ["Ga", 0.6667, 0.3333, 0.1132], ["Ga", 0.8333, 0.6667, 0.1132], ["Ga", 0.8333, 0.1667, 0.1132], ["N", 0.1667, 0.6667, 0.1271], ["N", 0.3333, 1.0, 0.1271], ["N", 0.1667, 0.1667, 0.1271], ["N", 0.3333, 0.5, 0.1271], ["N", 0.5, 0.8333, 0.1271], ["N", 0.5, 0.3333, 0.1271], ["N", 0.6667, 0.6667, 0.1271], ["N", 0.8333, 1.0, 0.1271], ["N", 0.6667, 0.1667, 0.1271], ["N", 0.8333, 0.5, 0.1271], ["N", 0.0, 0.8333, 0.1271], ["N", 1.0, 0.3333, 0.1271], ["Ga", 0.1667, 0.6667, 0.1698], ["Ga", 0.3333, 1.0, 0.1698], ["Ga", 0.1667, 0.1667, 0.1698], ["Ga", 0.3333, 0.5, 0.1698], ["Ga", 0.5, 0.8333, 0.1698], ["Ga", 0.5, 0.3333, 0.1698], ["Ga", 0.6667, 0.6667, 0.1698], ["Ga", 0.8333, 1.0, 0.1698], ["Ga", 0.6667, 0.1667, 0.1698], ["Ga", 0.8333, 0.5, 0.1698], ["Ga", 0.0, 0.8333, 0.1698], ["Ga", 1.0, 0.3333, 0.1698], ["N", 0.0, 0.5, 0.1837], ["N", 0.1667, 0.8333, 0.1837], ["N", 0.0, 0.0, 0.1837], ["N", 0.1667, 0.3333, 0.1837], ["N", 0.3333, 0.6667, 0.1837], ["N", 0.3333, 0.1667, 0.1837], ["N", 0.5, 0.5, 0.1837], ["N", 0.6667, 0.8333, 0.1837], ["N", 0.5, 0.0, 0.1837], ["N", 0.6667, 0.3333, 0.1837], ["N", 0.8333, 0.6667, 0.1837], ["N", 0.8333, 0.1667, 0.1837], ["Ga", 0.0, 0.5, 0.2264], ["Ga", 0.1667, 0.8333, 0.2264], ["Ga", 0.0, 0.0, 0.2264], ["Ga", 0.1667, 0.3333, 0.2264], ["Ga", 0.3333, 0.6667, 0.2264], ["Ga", 0.3333, 0.1667, 0.2264], ["Ga", 0.5, 0.5, 0.2264], ["Ga", 0.6667, 0.8333, 0.2264], ["Ga", 0.5, 0.0, 0.2264], ["Ga", 0.6667, 0.3333, 0.2264], ["Ga", 0.8333, 0.6667, 0.2264], ["Ga", 0.8333, 0.1667, 0.2264], ["N", 0.1667, 0.6667, 0.2403], ["N", 0.3333, 1.0, 0.2403], ["N", 0.1667, 0.1667, 0.2403], ["N", 0.3333, 0.5, 0.2403], ["N", 0.5, 0.8333, 0.2403], ["N", 0.5, 0.3333, 0.2403], ["N", 0.6667, 0.6667, 0.2403], ["N", 0.8333, 1.0, 0.2403], ["N", 0.6667, 0.1667, 0.2403], ["N", 0.8333, 0.5, 0.2403], ["N", 0.0, 0.8333, 0.2403], ["N", 1.0, 0.3333, 0.2403], ["H", 0.3333, 1.0, 0.2625], ["H", 0.1667, 0.1667, 0.2625], ["H", 0.3333, 0.5, 0.2625], ["H", 0.5, 0.8333, 0.2625], ["H", 0.6667, 0.6667, 0.2625], ["H", 0.6667, 0.1667, 0.2625], ["H", 0.8333, 0.5, 0.2625], ["H", 0.0, 0.8333, 0.2625], ["H", 1.0, 0.3333, 0.2625], ["Sm", 0.183, 0.7055, 0.6771], ["O", 0.3161, 0.1288, 0.7706], ["O", 0.5299, 0.0005, 0.9611], ["O", 0.1385, 0.5262, 0.7752], ["O", 0.9494, 0.5029, 0.9006], ["O", 0.4877, 0.5194, 0.9609], ["O", 0.1647, 0.815, 0.7652], ["Sm", 0.9998, 0.2939, 0.7896], ["Sm", 0.9743, 0.2754, 0.6877], ["Sm", 0.7491, 0.0376, 0.748], ["Sm", 0.3955, 1.0, 0.8636], ["O", 0.1639, 0.9231, 0.8566], ["Sm", 0.997, 0.5232, 0.7409], ["O", 0.2353, 0.4838, 0.9099], ["O", 0.1378, 0.3143, 0.6518], ["O", 0.9451, 0.9703, 0.8368], ["O", 0.9987, 0.9952, 0.6528], ["Sm", 0.1653, 0.1663, 0.741], ["O", 0.7151, 0.4918, 0.8523], ["Sm", 0.1824, 0.4062, 0.8621], ["Sm", 0.3971, 0.3454, 0.7971], ["O", 0.0124, 0.9767, 0.7743], ["O", 0.8224, 0.8152, 0.7056], ["O", 0.4802, 0.6383, 0.7098], ["Sm", 0.9936, 0.8201, 0.7373], ["O", 0.8396, 0.6568, 0.9617], ["O", 0.508, 0.5597, 0.7747], ["Ga", 0.8567, 0.9187, 0.7988], ["O", 0.4883, 0.968, 0.6498], ["O", 0.1549, 0.306, 0.9601], ["O", 0.6932, 0.837, 0.9585], ["O", 0.5079, 0.944, 0.9007], ["O", 0.6455, 0.3359, 0.6507], ["O", 0.1547, 0.8516, 0.649], ["O", 0.3692, 0.9411, 0.8142], ["O", 0.3062, 0.344, 0.7125], ["O", 0.5658, 0.6908, 0.8944], ["Sm", 0.7046, 0.005, 0.9262], ["Sm", 0.5598, 0.1512, 0.805], ["Sm", 0.0442, 0.0035, 0.8805], ["O", 0.8355, 0.602, 0.7545], ["O", 0.1705, 0.9991, 0.7076], ["Sm", 0.6734, 0.6473, 0.9309], ["O", 0.718, 0.8355, 0.7657], ["Ga", 0.8351, 0.8384, 0.6664], ["O", 0.0046, 0.6707, 0.7053], ["O", 0.3558, 0.8196, 0.7086], ["O", 0.4262, 0.1586, 0.8967], ["O", 0.3462, 0.1729, 0.9598], ["Sm", 0.1688, 0.9594, 0.8061], ["Sm", 0.5355, 0.8274, 0.6824], ["O", 0.4263, 0.7473, 0.7748], ["Sm", 0.0099, 0.3567, 0.93], ["Sm", 0.8071, 0.5467, 0.8038], ["O", 0.6428, 0.4629, 0.7085], ["Sm", 0.726, 0.3423, 0.8878], ["O", 0.2361, 0.6429, 0.854], ["O", 0.6089, 0.8246, 0.8307], ["O", 0.2223, 0.8034, 0.904], ["O", 0.1777, 0.8568, 0.9623], ["Sm", 0.3656, 0.9732, 0.7399], ["O", 0.5794, 0.4313, 0.9106], ["O", 0.8179, 0.9567, 0.888], ["Ga", 0.5714, 0.738, 0.7939], ["O", 0.8311, 0.3503, 0.7078], ["Sm", 0.6364, 0.1503, 0.6738], ["O", 0.8269, 0.2113, 0.8994], ["Sm", 0.3135, 0.4882, 0.6744], ["O", 0.3114, 0.1487, 0.65], ["O", 0.0021, 0.507, 0.6527], ["O", 0.83, 0.1879, 0.6502], ["Sm", 0.0184, 0.6863, 0.9337], ["O", 0.3932, 0.1843, 0.8318], ["Sm", 0.3731, 0.707, 0.8942], ["O", 0.2121, 0.239, 0.8875], ["O", 0.8451, 0.3584, 0.7749], ["O", 0.3441, 0.6756, 0.6503], ["O", 0.7036, 0.0268, 0.7014], ["O", 0.583, 0.0903, 0.7595], ["Sm", 0.823, 0.5203, 0.6758], ["O", 0.0226, 0.5165, 0.9616], ["Sm", 0.6542, 0.6394, 0.7346], ["Sm", 0.452, 0.308, 0.6831], ["O", 0.6013, 0.3581, 0.7871], ["O", 0.6404, 0.168, 0.851], ["O", 0.9161, 0.7611, 0.8961], ["O", 0.3716, 0.446, 0.8388], ["O", 0.9869, 0.2899, 0.8386], ["Sm", 0.316, 0.5425, 0.7469], ["O", 0.9735, 0.1966, 0.7371], ["O", 0.6876, 0.8379, 0.6487], ["O", 0.8375, 0.6913, 0.6484], ["O", 0.0342, 0.6918, 0.8181], ["O", 0.8435, 0.1786, 0.9594], ["Sm", 0.4611, 0.346, 0.8668], ["O", 0.1495, 0.4998, 0.7074], ["O", 0.7682, 0.7246, 0.81], ["O", 0.4857, 0.4818, 0.6508], ["Ga", 0.1612, 0.0015, 0.6674], ["Sm", 0.3672, 0.001, 0.9336], ["Sm", 0.2506, 0.7106, 0.8045], ["O", 0.2139, 0.3307, 0.7746], ["Sm", 0.6624, 0.3193, 0.742], ["O", 0.4969, 0.1648, 0.7095], ["Sm", 0.7935, 0.0832, 0.8506], ["Sm", 0.7273, 0.7429, 0.8587], ["O", 0.8164, 0.0707, 0.7989], ["Sm", 0.0488, 0.687, 0.866], ["Sm", 0.3373, 0.3375, 0.9316]]}, "definitions": "The barrier for holes is the channel's valence edge less the insulator's, and that for electrons is the insulator's conduction edge less the channel's. By our own rule, the glass's valence edge passes over one filled level for every 20 anions, which in oxides usually puts it 0.2 to 0.7 eV under the highest, and with nitrogen can put it further. Its conduction edge passes over up to as many empty levels that are spread over fewer than ten atoms.", "run_times": ["r²SCAN and HSE06 on the channel's crystal in our DFT code (4 atoms): 11 s on 16 vCPUs (Intel Xeon).", "melt, quench and vibrations of the glass with PET-MAD, 6 runs (100 atoms): 1,388 to 3,920 s each on 4 vCPUs (AMD EPYC).", "r²SCAN relaxation of the glass in our DFT code, 6 runs (100 atoms): 283 to 720 s each on 16 vCPUs (Intel Xeon).", "levels of the glass in our DFT code, once with HSE06 and twice with dielectric-dependent PBE0, 6 runs (100 atoms): 407 to 651 s each on 16 vCPUs (Intel Xeon).", "melt and quench of the insulator on the channel with PET-MAD, 10 runs (277 atoms): 1,050 to 1,613 s each on 16 vCPUs (AMD EPYC).", "r²SCAN relaxation of the stack in our DFT code, 10 runs (367 atoms): 584 to 917 s each on 16 vCPUs (Intel Xeon)."]}